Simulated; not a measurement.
{"formula": "MgGa4Al4", "space_group": "I4/mmm", "property": "electric field gradients and quadrupole couplings", "method": {"name": "r²SCAN", "program": "dft", "known_error": "In our tests on 74 crystals, 83 quadrupole couplings of various elements lay typically 10% from the measured ones, and within 25% four times in five, though small ones can be far off."}, "notes": ["The gradients are for atoms at rest. Vzz is the tensor's principal value of largest size. A coupling is the size of eQVzz/h, for the isotope's tabulated quadrupole moment Q (Stone, IAEA, INDC(NDS)-0833, 2021)."], "caution": "Some of these results are doubtful; see the notes after them.", "structure": {"cell": {"a": 8.445, "c": 4.303}, "sites": [["Mg", "2a", 0, 0, 0], ["Ga", "8i", 0.3313, 0, 0], ["Al", "8h", 0.3306, 0.3306, 0]], "relaxed_in": "r²SCAN", "starting_structure": "a calculated one from the Alexandria database"}, "values": {"sites": {"Mg": {"Vzz_1e21_V_per_m2": -0.17, "asymmetry": 0.0, "isotope": "25Mg", "quadrupole_coupling_size_MHz": 0.835, "highest_NQR_line_MHz": 0.25}, "Ga": {"Vzz_1e21_V_per_m2": 2.33, "asymmetry": 0.69, "isotope": "69Ga", "quadrupole_coupling_size_MHz": 9.62, "highest_NQR_line_MHz": 5.18}, "Al": {"Vzz_1e21_V_per_m2": -0.62, "asymmetry": 0.1, "Vzz_axis": "at right angles to c", "isotope": "27Al", "quadrupole_coupling_size_MHz": 2.21, "highest_NQR_line_MHz": 0.663}}}, "ground_state": {"method": "r²SCAN", "program": "dft", "energy_above_hull_meV_per_atom": 116, "magnetic_order": "none"}, "notes_on_the_results": {"notes": ["Among the atoms of Al, Vzz lies along 2 different directions.", "By Löwdin's projections, Al's p orbital along the axis of Vzz holds 0.74 electrons, and the two across it 0.66 each on average. These counts move charge from anions to cations, so they compare only between sites with like neighbours, and to about 0.03 electron. In our tests an imbalance of under 0.2 electron followed the gradient poorly.", "At Mg and Ga, a coarser mesh of k-points may change the gradient by up to a quarter, or by 0.04 × 10²¹ V/m² where it is small."]}, "run_times": {"this_property": ["r²SCAN single point with electric field gradients (9 atoms, 2,560 k-points): 10 s on 16 vCPUs (Intel Xeon).", "r²SCAN single point with electric field gradients (9 atoms, 1,215 k-points): 24 s on 4 vCPUs (Intel Xeon).", "r²SCAN single point (9 atoms, 648 k-points): 30 s on 4 vCPUs (Intel Xeon).", "Together these used 6.3 vCPU-minutes."]}}